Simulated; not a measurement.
{"fragment": "SiH2OH", "formula": "SiH3O", "face": "Mo₃Si(110)", "about": "Part of a network of reactions for the thermal atomic layer deposition of Mo3Si on itself. The slab was cut from the crystal at rev-vdW-DF2's lattice (a = 4.891 Å), and is 6.7 Å thick, with its lowest 44% of atoms held and Si outermost. In rev-vdW-DF2 it had the lowest surface energy of 15 endings of 5 low-index faces that aren't polar, each in its smallest cell, at chemical potentials midway between those of the film's equilibria with its two neighbouring solids. In rev-vdW-DF2's tests of this slab with Cl, CO and an adatom, a finer k-mesh than the energies' moved an energy of adsorption by up to 0.008 eV (0.5%), a wider cell (where the site was the same) by 0.005 eV (0.3%), and more held layers by 0.05 eV (3.1%), where the percentages are of those energies' mean size.", "method": "Plane-wave PAW DFT. rev-vdW-DF2 made the structures and vibrations, from starts that learned potentials proposed, and r²SCAN+rVV10, optB88-vdW and RPBE are single points on those structures. optB88-vdW is close kin to rev-vdW-DF2, so their agreement shows little, and RPBE has no dispersion, so it binds large fragments too weakly. A star marks what is adsorbed. Each fragment is alone in its cell on a clean face, where a film that grows is crowded and rough. Energies are electronic, with no zero-point energy unless they say so. The slab is Mo48Si24, with its lowest 32 atoms held, in a cell of 1.35 nm² by 22.5 Å, with a dipole correction. Its k-mesh is 2×2 shifted for structures and 3×3 shifted for energies, which are extrapolated from a Gaussian smearing of 0.2 eV. Each energy had a search for lower electronic states. rev-vdW-DF2's also tested for a magnet, and the other methods have spin only where it found one. Free molecules and solids were relaxed in rev-vdW-DF2 too, in cells and meshes of their own, and each method has one cutoff for them and the slab. Atoms count as bonded within 1.22 times the sum of their covalent radii plus 0.1 Å, and hollows of different stacking aren't told apart. Wavenumbers are with the slab held still, so by the reduced mass the stretch of a bond to one of its atoms is too low, by up to about half where that atom is much the lighter.", "search": "The learned potential PET-MAD relaxed 40 starts, which were made by docking it at random sites. It then tried 16 changes to the lowest. Another learned potential relaxed 96 more starts. DFT relaxed 6 of the proposed structures.", "known_errors": ["Against 9 binding energies of H, O and small molecules on Ru, Rh and Ir, derived from measurements, the mean absolute error was 0.33 eV (29% of the mean size) in rev-vdW-DF2, 0.49 (43%) in r²SCAN+rVV10, 0.33 (29%) in optB88-vdW and 0.29 (25%) in RPBE. In rev-vdW-DF2, all of them were too strong. RPBE's error is mostly that of NH₃ and two alkanes, which it binds too weakly or not at all. In rev-vdW-DF2, 7 differences between them of over 0.2 eV (0.61 on average) were 25% off, and 100% had the right sign. So rev-vdW-DF2 missed our pass mark (0.2 eV and 25%, with differences under 50% off and 85% right in sign). Trends between faces are barely tested. No measured case had a halogen, a precursor or a large ligand, or was on Mo or a compound.", "A random 75 early fragments were searched again, about three times as hard and from another seed. In rev-vdW-DF2 that found a state over 0.1 eV lower (3% of a mean formation energy) in 6 of them, by at most 0.8 eV. The larger ones among them had had about 50 to 65 starts on PET-MAD, where later ones have 112."], "formation_energy_eV": {"reaction": "H2O(g) + SiH4(g) → SiH2OH* + 1.5 H2(g)", "rev-vdW-DF2": -1.92, "r²SCAN+rVV10": -2.12, "optB88-vdW": -1.78, "RPBE": -1.25, "range": "0.87 eV, 49% of their mean size (0.34 eV without RPBE)", "signs": "agree"}, "in_rev-vdW-DF2": {"bonded": "Si to 2 Mo and 2 Si; H to 1 Mo (×2)", "bonds_to_the_slab_Å": {"Si3–Mo(s)": [2.46, 2.47], "Si3–Si(s)": [2.54, 2.56], "H4–Mo(s)": [1.8], "H5–Mo(s)": [1.81]}, "own_bonds_Å": {"O1–H2": 0.97, "O1–Si3": 1.64, "Si3–H4": 1.76, "Si3–H5": 1.74}, "bader_charge_e": -0.26, "bader_charges_e": {"O1": -1.36, "H2": 0.58, "Si3": 1.47, "H4": -0.48, "H5": -0.47}, "work_function_eV": {"clean": 4.7, "with_it": 4.42}, "d_band_centre_of_the_bonded_atoms_when_clean_eV": -0.28, "largest_move_of_a_slab_atom_Å": 0.17, "wavenumbers_cm-1": "71 135 143 279 288 308 541 572 815 910 922 999 1610 1617 3718", "poses_and_their_eV_above_it_on_the_structures_mesh": [["Si to 2 Mo and 2 Si; H to 1 Mo (×2)", 0.0], ["O to 1 Si; Si to 2 Mo and 2 Si; H to 1 Mo", 0.13], ["Si to 2 Mo and 2 Si; H to 1 Mo", 0.15], ["Si to 1 Mo and 1 Si; H to 1 Mo", 0.32], ["Si to 3 Mo and 1 Si; H to 1 Mo", 0.35]], "structure_Å": "O1 0.00 0.00 3.05; H2 -0.84 -0.11 3.52; Si3 -0.07 -0.02 1.40; H4 -1.82 -0.05 1.34; H5 1.67 0.05 1.34; Mo(s) -1.68 -0.15 -0.45; Mo(s) 1.53 0.15 -0.46; Si(s) -0.01 -2.13 0.00; Si(s) -0.15 2.13 0.00"}, "run_times": ["a search for a fragment's poses with the learned potential PET-MAD (77 atoms): 150 s on 16 vCPUs (AMD EPYC).", "relaxations with a learned potential, and not DFT (77 atoms): 10 s on one shared H100.", "rev-vdW-DF2 relaxation of a slab, 7 runs (72 to 77 atoms): 31 to 148 s each on 16 vCPUs (AMD EPYC, Intel Xeon).", "rev-vdW-DF2 single point on a slab, with a search for lower electronic states, 3 runs (72 to 77 atoms): 19 to 380 s each on 16 vCPUs (AMD EPYC).", "r²SCAN+rVV10 single point on a slab, with a search for lower electronic states, 2 runs (72 to 77 atoms): 95 to 249 s each on 16 vCPUs (AMD EPYC).", "optB88-vdW single point on a slab, with a search for lower electronic states, 2 runs (72 to 77 atoms): 30 to 57 s each on 16 vCPUs (AMD EPYC).", "RPBE single point on a slab, with a search for lower electronic states, 2 runs (72 to 77 atoms): 39 to 59 s each on 16 vCPUs (AMD EPYC).", "rev-vdW-DF2 force constants of an adsorbate by finite differences in the DFT code (77 atoms): 649 s on 16 vCPUs (AMD EPYC)."]}